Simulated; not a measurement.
{"title": "Cd in place of Al, by its depth in AlAs(110)", "sort": "surface segregation", "process": "epitaxy on AlAs from the vapour, or its doping, pretreatment or contamination", "equation": "Cd (deep) + Al (shallow) → Cd (shallow) + Al (deep)", "surface": "AlAs(110): unreconstructed, and the face of cleavage rather than the usual one of growth. It is clean.", "series": [{"series": "surface segregation, as the dopant changes (its sublattice: cation sites; crystal: AlAs; face: (110); cover: none)", "what_changes": "the dopant", "here": "Cd"}, {"series": "surface segregation, as the crystal changes (dopant: Cd; its sublattice: cation sites; face: (110); cover: none)", "what_changes": "the crystal", "here": "AlAs"}], "method": {"slab": "The slab has 9 atomic layers, and was built at the bulk's r²SCAN+rVV10 lattice constants. Its lowest layer is held, as is the underside's ending of H. The top's reconstruction and cover were chosen, and weren't tested against others. The dopant was relaxed from the lattice's sites. No other form, such as an interstitial, was searched for. For this record DFT relaxed all but the 24 held atoms of the slab's 120 (Al₅₃CdAs₅₄H₁₂), in a periodic cell of 12.02 by 11.33 Å at 90° (1.36 nm²) that is 30 Å high.", "dft": "Plane-wave PAW DFT in our DFT code, with a cutoff of 510 eV (around which the plane waves fade out), a 2×2 mesh of k-points shifted from Γ by 0.5 and 0.5 of a step, Gaussian smearing of 0.02 eV and a dipole correction. Structures were converged on r²SCAN+rVV10's own forces, to 0.03 eV/Å unless a doubt says otherwise, by our optimiser, in which a learned potential only chooses the next point. Each energy is then a single point with a search for lower electronic states, magnetic ones included. The values in HSE06-D3(BJ), rev-vdW-DF2 and RPBE are such single points on r²SCAN+rVV10's structures, and not those methods' own minima or saddles. RPBE has no dispersion term, so can put a state that dispersion binds, as it does a large adsorbed molecule, far too high.", "search": "Each slab was relaxed by DFT from the built lattice, with no search for rebuilt forms, so a lower form may exist."}, "known_errors": ["This sort of step missed our check against measurements. Against 6 measured segregation enthalpies on Si(001) and Ge(001), r²SCAN+rVV10 was off by 0.29 eV on average (53% of their mean size), and too low in 4. On the same structures the error was 0.30 eV (53%) in HSE06-D3(BJ), 0.26 eV (47%) in rev-vdW-DF2, 0.28 eV (51%) in RPBE. Of 9 differences over 0.3 eV between those cases, r²SCAN+rVV10 had the right sign in 8, and was off by 0.39 eV (72%) on average. The references are all one laboratory's, from growth that may not have reached equilibrium, and no compound was checked.", "On our structures, mostly of non-metals, VASP's single points repeated 133 of r²SCAN+rVV10's barriers to 0.008 eV on average (1% of their mean size), and 159 reaction energies to 0.012 eV (1%). A finer k-mesh moved such values by under 0.01 eV on average (under 1%), and by 0.17 eV at most.", "Segregation energies can depend more on the k-mesh than that average, where the dopant gives a carrier. A dopant can also give its carrier to the surface's own states, and its energy then needn't have levelled off by the deep reference's layer.", "Energies are electronic ones, extrapolated to no smearing, with no zero-point, thermal or entropy terms and no spin–orbit coupling. They hold for this slab and coverage, and the slab's size wasn't varied for this case."], "values": [{"quantity": "segregation energy to the top atomic layer", "definition": "The neutral slab's energy with the Cd atom there, less that with it in the sixth atomic layer, so it's negative where the shallower site is favoured. There is one Cd atom to 136 Å² of the face, so neither state is the dilute bulk's.", "eV": {"r²SCAN+rVV10": -0.76, "HSE06-D3(BJ)": -1.0, "rev-vdW-DF2": -0.63, "RPBE": -0.68}, "agreement": "The slab's 3 methods with dispersion agree on the sign, and span 0.37 eV, or 49% of r²SCAN+rVV10's value. RPBE, without dispersion, has the same sign as r²SCAN+rVV10."}, {"quantity": "segregation energy to the second atomic layer", "definition": "As for the value before, at this site.", "eV": {"r²SCAN+rVV10": -0.19, "HSE06-D3(BJ)": -0.25, "rev-vdW-DF2": -0.17, "RPBE": -0.16}, "agreement": "The slab's 3 methods with dispersion agree on the sign, and span 0.08 eV, or 42% of r²SCAN+rVV10's value. RPBE, without dispersion, has the same sign as r²SCAN+rVV10."}, {"quantity": "segregation energy to the third atomic layer", "definition": "As for the value before, at this site.", "eV": {"r²SCAN+rVV10": -0.09, "HSE06-D3(BJ)": -0.1, "rev-vdW-DF2": -0.07, "RPBE": -0.04}, "agreement": "The slab's 3 methods with dispersion agree on the sign, and span 0.03 eV. RPBE, without dispersion, has the same sign as r²SCAN+rVV10."}, {"quantity": "segregation energy to the fourth atomic layer", "definition": "As for the value before, at this site.", "eV": {"r²SCAN+rVV10": -0.01, "HSE06-D3(BJ)": -0.02, "rev-vdW-DF2": -0.01, "RPBE": -0.01}, "agreement": "The slab's 3 methods with dispersion agree on the sign, and span 0.01 eV."}], "notes": ["HSE06-D3(BJ)'s values are less sure, since the program warned of the state “Cd in the third atomic layer”, the state “Cd in the fourth atomic layer” and the state “Cd in the sixth atomic layer” (gap may close)."], "states": {"about": "All of these are r²SCAN+rVV10's, unless a key names another method. An atom's number is its place in the cell, and a bonded neighbour is any atom within about 1.3 times the sum of the covalent radii, which at a saddle can be a mere contact. Atoms' moments are Hirshfeld's. A slab's gap and edges are those of the whole thin slab at its k-points, surface states and underside included, so they aren't the material's own. Those points omit Γ, so they can overstate even the slab's gap, and serve only to compare states. The dipole is the whole cell's, and is positive where its positive end is on top.", "each": [{"state": "Cd in the top atomic layer", "formula": "Al₅₃CdAs₅₄H₁₂", "forms_relaxed_by_dft": 1, "bonded_neighbours_Å": {"Cd8": "As4 2.52, As20 2.57, As5 2.67"}, "bader_charges_e": {"Cd8": 0.51}, "moments_muB": {"cell": 1.0, "As5": 0.58}, "gap_eV": {"r²SCAN+rVV10": 0.69, "HSE06-D3(BJ)": 1.09}, "band_edges_from_the_vacuum_eV": {"r²SCAN+rVV10": {"highest_filled": -5.66, "lowest_empty": -4.96}, "HSE06-D3(BJ)": {"highest_filled": -5.82, "lowest_empty": -4.74}}, "dipole_e_Å": 0.08, "positions_Å": "As4 1.74 3.76 23.70; As5 6.03 4.21 23.34; Cd8 3.62 5.31 23.04; As20 4.04 7.08 21.24"}, {"state": "Cd in the second atomic layer", "formula": "Al₅₃CdAs₅₄H₁₂", "forms_relaxed_by_dft": 1, "bonded_neighbours_Å": {"Cd16": "As14 2.62, As13 2.62, As4 2.64, As28 2.70"}, "bader_charges_e": {"Cd16": 0.5}, "moments_muB": {"cell": 1.0, "As4": 0.24, "As28": 0.14}, "gap_eV": {"r²SCAN+rVV10": 0.17, "HSE06-D3(BJ)": 0.36}, "band_edges_from_the_vacuum_eV": {"r²SCAN+rVV10": {"highest_filled": -5.7, "lowest_empty": -5.54}, "HSE06-D3(BJ)": {"highest_filled": -5.85, "lowest_empty": -5.49}}, "dipole_e_Å": -0.03, "positions_Å": "As4 2.00 4.44 23.80; As13 -0.05 1.34 21.33; As14 4.06 1.34 21.33; Cd16 2.00 2.95 21.62; As28 2.00 4.23 19.25"}, {"state": "Cd in the third atomic layer", "formula": "Al₅₃CdAs₅₄H₁₂", "forms_relaxed_by_dft": 1, "bonded_neighbours_Å": {"Cd32": "As44 2.59, As20 2.61, As29 2.62, As28 2.62"}, "bader_charges_e": {"Cd32": 0.52}, "moments_muB": {"cell": 0.99}, "gap_eV": {"r²SCAN+rVV10": 0.08, "HSE06-D3(BJ)": 0.18}, "band_edges_from_the_vacuum_eV": {"HSE06-D3(BJ)": {"highest_filled": -5.87, "lowest_empty": -5.69}}, "dipole_e_Å": -0.02, "positions_Å": "As20 4.01 7.15 21.52; As28 1.90 4.08 19.35; As29 6.12 4.08 19.35; Cd32 4.01 5.64 19.38; As44 4.01 7.07 17.22"}, {"state": "Cd in the fourth atomic layer", "formula": "Al₅₃CdAs₅₄H₁₂", "forms_relaxed_by_dft": 1, "bonded_neighbours_Å": {"Cd40": "As28 2.58, As38 2.61, As37 2.61, As52 2.61"}, "bader_charges_e": {"Cd40": 0.53}, "moments_muB": {"cell": 0.99}, "gap_eV": {"r²SCAN+rVV10": 0.07, "HSE06-D3(BJ)": 0.16}, "band_edges_from_the_vacuum_eV": {"HSE06-D3(BJ)": {"highest_filled": -5.85, "lowest_empty": -5.69}}, "dipole_e_Å": 0.01, "positions_Å": "As28 2.00 4.25 19.49; As37 -0.11 1.27 17.30; As38 4.11 1.27 17.30; Cd40 2.00 2.80 17.36; As52 2.00 4.24 15.19"}, {"state": "Cd in the sixth atomic layer", "formula": "Al₅₃CdAs₅₄H₁₂", "forms_relaxed_by_dft": 1, "bonded_neighbours_Å": {"Cd64": "As52 2.58, As76 2.60, As61 2.61, As62 2.61"}, "bader_charges_e": {"Cd64": 0.53}, "moments_muB": {"cell": 0.99}, "gap_eV": {"r²SCAN+rVV10": 0.08, "HSE06-D3(BJ)": 0.17}, "band_edges_from_the_vacuum_eV": {"HSE06-D3(BJ)": {"highest_filled": -5.83, "lowest_empty": -5.66}}, "dipole_e_Å": 0.08, "positions_Å": "As52 2.00 4.25 15.45; As61 -0.11 1.26 13.32; As62 4.12 1.26 13.32; Cd64 2.00 2.79 13.32; As76 2.00 4.24 11.17"}]}, "run_times": ["r²SCAN+rVV10 relaxation in our DFT code, with the learned potential PET-MAD choosing the steps, 5 runs (120 atoms): 446 to 1,985 s each on 16 vCPUs (AMD EPYC, Intel Xeon).", "r²SCAN+rVV10 single point in our DFT code, with a search for lower electronic states, 5 runs (120 atoms): 297 to 764 s each on 16 vCPUs (AMD EPYC, AMD EPYC 9755, Intel Xeon).", "rev-vdW-DF2 single point in our DFT code, with a search for lower electronic states, 5 runs (120 atoms): 258 to 449 s each on 16 vCPUs (AMD EPYC, Intel Xeon).", "RPBE single point in our DFT code, with a search for lower electronic states, 5 runs (120 atoms): 230 to 453 s each on 16 vCPUs (AMD EPYC, Intel Xeon).", "HSE06-D3(BJ) single point in our DFT code, with a search for lower electronic states, 5 runs (120 atoms): 445 to 838 s each on 32 vCPUs (AMD EPYC, Intel Xeon)."]}